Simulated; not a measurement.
{"material": "amorphous SiO₂/largely crystalline HfO₂ with an oxide layer of Tm, at 3.6×10¹⁴ cations/cm²", "family": "thinner and thicker dipole layers between amorphous silica and largely crystalline hafnia", "design": {"dopant": "Tm", "codopant": null, "share": 50, "cations": 4}, "added_cations_1e14_per_cm2": {"Tm": 3.63}, "method": "Learned potentials made this structure. NEP89 quenched the two films, and PET-MAD relaxed them, and then, with every mass set to 25 u, melted the middle of the stack at 5000 K, held it at 3200 K for 4.5 ps, cooled it to 1400 K in 9 ps and then to 100 K, and relaxed it. r²SCAN in our DFT code at 500 eV (PAW, Γ point, dipole correction) then relaxed it for up to 12 steps, towards 0.12 eV/Å. Atoms tagged 0 stayed where the potentials put them, and those tagged 2 moved as one body. The undoped stacks' and crystalline oxides' values were calculated beforehand in our DFT code, with the same PAW files. A threshold shift is the vacuum step of a blank, which is the same stack with a layer of HfO₂, less this stack's. The learned potential is poor for open 4f shells, so it melted Lu in place of Tm, and only the DFT relaxation tells the two apart. There Tm is trivalent, with its 4f electrons held in the core, so their levels are left out of the gap. The blank's layer has as many cations as this one. What HSE06 adds to the blank is taken from a blank with eight. No cell was tested for whether bonds still join the silica to the hafnia.", "check_against_measurements": "At this dose the method failed its check. With La, Al and Y, mean shifts from the blank were 0.165 V off, where predicting no shift gives 0.166, though the three came out in the measured order. From the stack with no layer, which wasn't the check's zero, they were 0.05 V off. The measured values were interpolated or scaled from other doses, and the other elements and quantities are unchecked at this one. No measured shift was compared for Tm.", "limits": "There is no silicon channel, gate metal or fixed charge, and the layer was put at the interface by hand. The potentials have no explicit long-range electrostatics. PET-MAD's energies favour large dipoles more than r²SCAN's do, so it probably exaggerates differences between layers. The slab's free faces can set its gap. The melt's height is fixed by an assumed volume for each oxide, which the added thickness mostly repeats.", "note": "This is one small glass. Its step scatters from glass to glass by 0.6 to 1.2 V, depending on the layer, so only the mean of many is a prediction. A state's shares are as our DFT code divides it among the atoms, and another division would give other shares.", "caution": "Some of these results are doubtful; see the notes after them.", "zero_of_the_shifts": "The blank only adds HfO₂ to HfO₂, which should shift nothing, yet its vacuum step lies 0.21 ± 0.05 V from that of the stack with no layer, for an unknown cause. So the zero of these shifts is unsure by about that much, and those from the blank were mostly more negative than the measured ones. This layer's mean shift is negative from the blank and positive from the stack with no layer, so the calculation doesn't show which way it moves a threshold.", "threshold_shift_of_all_cells_V": {"mean": -0.012, "standard_error": 0.068, "cells": 128, "mean_from_the_stack_with_no_layer": 0.201}, "r2SCAN": {"vacuum_step_hafnia_less_silica_eV": -0.211, "slab_gap_eV": 3.931, "highest_filled_state_shares": {"O": 0.94, "Si": 0.0, "Hf": 0.06, "Tm": 0.0}, "lowest_empty_state_shares": {"O": 0.52, "Si": 0.04, "Hf": 0.39, "Tm": 0.04}, "threshold_shift_V": -1.607, "largest_force_left_eV_per_angstrom": 1.718, "dopants": {"Tm": {"effective_coordination_number": 5.4, "oxygen_bond_angstrom": 2.207, "share_of_its_oxygens_on_Si": 0.17, "share_of_its_oxygens_on_Hf": 0.89}}, "Si_O_Si_bridges": 45, "oxygens_on_one_Si": 6, "O_O_bonds": 0}, "structure_from_the_learned_potentials": {"cell_angstrom": [10.5, 10.5, 28.0], "elements": "O O O Si O O Si Si O O O O O O Si O O Si Si O O O Si O O Si Si Si Si O O O Si Si O O O O O O O O O Si O Si O O O O O O Si Si Si O Si O Si O Si O O Si O Si Si O O O O O O O Hf Hf O O O Hf O O O Hf O Hf Hf O O O O Hf O Hf O O Hf O Hf O Hf O O Hf O Hf O O O O O O Hf O O O O Hf Hf Hf O O O O O Hf O Hf O O O Hf Hf Hf O O Hf O Hf O O O O O Tm O O O O O O Tm Tm Tm", "tags": "0101010001001100011110011111000000101000011100110011001110000000111100112121111221111222211111112111122221221222211122112221111212112112212211211111111111", "positions_angstrom": [[1.491, 1.993, 8.929], [2.49, 4.069, 10.457], [9.067, 2.102, 5.424], [5.033, 9.918, 12.998], [9.126, 8.83, 7.581], [3.423, 3.882, 13.043], [10.117, 4.784, 8.305], [3.852, 3.66, 6.592], [1.049, 8.034, 7.648], [2.974, 7.589, 10.63], [8.272, 7.332, 5.581], [5.706, 0.946, 8.15], [7.575, 1.882, 10.132], [0.36, 10.187, 8.773], [5.2, 6.271, 7.207], [8.322, 10.027, 5.386], [3.523, 3.583, 8.153], [0.814, 0.802, 9.764], [2.199, 3.771, 12.03], [0.815, 4.548, 12.303], [3.028, 6.465, 13.253], [2.605, 4.09, 5.68], [10.39, 8.672, 8.584], [1.926, 0.092, 10.8], [8.91, 3.581, 11.623], [8.725, 1.987, 11.318], [6.612, 9.016, 10.708], [9.965, 4.778, 11.446], [1.323, 4.971, 6.055], [8.034, 4.657, 5.777], [4.728, 7.453, 6.201], [4.507, 6.543, 8.654], [7.152, 0.854, 8.902], [3.943, 8.838, 6.497], [1.584, 8.64, 12.67], [4.949, 4.838, 6.503], [10.238, 4.847, 9.871], [9.481, 3.463, 7.601], [6.614, 1.457, 5.705], [8.233, 0.871, 7.683], [0.058, 4.29, 5.315], [7.365, 9.937, 9.64], [1.899, 2.14, 12.112], [3.969, 7.907, 9.368], [1.112, 4.947, 7.683], [1.286, 8.006, 6.035], [10.108, 1.284, 10.713], [3.769, 1.867, 10.197], [4.82, 10.1, 6.07], [6.773, 6.34, 7.468], [8.727, 1.304, 12.769], [10.049, 7.996, 10.024], [9.26, 3.594, 5.984], [5.319, 1.043, 6.56], [2.797, 2.916, 9.37], [4.25, 8.569, 12.756], [3.012, 1.155, 11.422], [9.29, 6.03, 7.666], [9.034, 8.709, 5.957], [0.013, 8.662, 5.307], [8.076, 6.075, 6.584], [2.578, 8.879, 5.647], [1.52, 6.485, 5.558], [8.101, 0.973, 6.06], [6.386, 9.84, 12.112], [2.875, 7.781, 12.316], [9.125, 7.691, 11.345], [9.393, 6.2, 11.956], [3.565, 8.89, 8.076], [4.25, 2.17, 6.164], [4.046, 0.691, 12.556], [7.553, 7.73, 10.947], [6.774, 5.402, 21.986], [1.681, 3.774, 18.533], [4.061, 5.639, 22.086], [3.052, 9.056, 18.07], [7.174, 7.22, 18.065], [2.816, 3.198, 15.548], [2.122, 5.656, 16.052], [4.178, 1.736, 22.126], [8.086, 0.287, 22.128], [6.625, 10.355, 18.401], [6.447, 3.909, 18.524], [8.221, 8.924, 18.205], [9.801, 10.324, 14.756], [6.843, 7.329, 21.3], [1.279, 3.595, 20.517], [5.14, 7.352, 22.519], [10.359, 3.519, 22.105], [9.773, 7.497, 18.147], [7.359, 9.121, 16.048], [1.159, 3.801, 16.654], [10.038, 7.34, 15.287], [8.723, 8.567, 14.556], [8.148, 1.367, 19.818], [9.32, 8.772, 12.548], [9.436, 9.11, 21.921], [7.686, 3.769, 14.714], [8.97, 5.347, 15.053], [10.215, 5.298, 16.861], [9.215, 1.825, 18.185], [7.902, 8.087, 22.693], [8.189, 6.212, 20.155], [9.052, 5.139, 21.68], [5.569, 1.986, 20.693], [3.563, 1.387, 15.057], [2.592, 2.146, 21.044], [4.772, 5.426, 20.271], [2.01, 7.329, 18.742], [2.207, 5.052, 21.523], [2.856, 0.028, 22.285], [8.361, 9.043, 20.211], [6.264, 3.908, 20.538], [7.892, 1.983, 16.645], [3.29, 9.571, 19.996], [0.155, 2.045, 16.647], [10.135, 6.799, 22.166], [4.051, 8.966, 21.755], [0.907, 7.03, 17.008], [5.736, 10.395, 16.632], [4.509, 3.686, 22.6], [5.37, 0.047, 22.246], [7.897, 3.326, 21.584], [7.587, 6.897, 14.443], [1.84, 0.609, 14.474], [8.73, 5.662, 18.345], [5.142, 5.154, 15.68], [9.263, 1.831, 21.463], [9.088, 3.717, 18.603], [0.084, 0.381, 22.073], [7.695, 5.345, 16.604], [6.525, 3.549, 16.524], [6.706, 0.146, 20.62], [3.445, 5.094, 14.668], [9.505, 10.307, 17.596], [2.755, 7.379, 21.981], [1.565, 0.25, 20.552], [5.357, 1.98, 16.022], [1.171, 6.857, 20.774], [5.676, 8.8, 20.353], [0.183, 1.81, 19.926], [10.484, 5.283, 20.101], [0.713, 8.826, 20.889], [1.604, 10.458, 18.472], [9.072, 2.141, 14.783], [3.594, 0.308, 16.713], [4.814, 8.596, 17.023], [5.2, 8.658, 10.085], [10.335, 3.873, 14.78], [5.233, 10.358, 14.523], [1.843, 8.644, 16.423], [0.466, 10.36, 12.918], [6.216, 7.036, 16.226], [0.816, 0.011, 16.407]]}, "structure_after_r2SCAN": {"cell_angstrom": [10.5, 10.5, 28.0], "elements": "O O O Si O O Si Si O O O O O O Si O O Si Si O O O Si O O Si Si Si Si O O O Si Si O O O O O O O O O Si O Si O O O O O O Si Si Si O Si O Si O Si O O Si O Si Si O O O O O O O Hf Hf O O O Hf O O O Hf O Hf Hf O O O O Hf O Hf O O Hf O Hf O Hf O O Hf O Hf O O O O O O Hf O O O O Hf Hf Hf O O O O O Hf O Hf O O O Hf Hf Hf O O Hf O Hf O O O O O Tm O O O O O O Tm Tm Tm", "tags": "0101010001001100011110011111000000101000011100110011001110000000111100112121111221111222211111112111122221221222211122112221111212112112212211211111111111", "positions_angstrom": [[1.491, 1.993, 8.929], [2.725, 3.933, 10.573], [9.067, 2.102, 5.424], [4.936, 9.73, 12.944], [9.126, 8.83, 7.581], [3.161, 3.564, 13.403], [10.117, 4.784, 8.305], [3.852, 3.66, 6.592], [1.049, 8.034, 7.648], [2.958, 7.599, 10.599], [8.272, 7.332, 5.581], [5.706, 0.946, 8.15], [7.545, 2.018, 9.963], [0.167, 10.254, 8.696], [5.2, 6.271, 7.207], [8.322, 10.027, 5.386], [3.523, 3.583, 8.153], [0.715, 0.82, 9.702], [2.227, 3.503, 12.067], [0.781, 4.188, 12.243], [2.746, 6.269, 13.026], [2.605, 4.09, 5.68], [10.39, 8.672, 8.584], [1.812, -0.072, 10.573], [8.807, 3.648, 11.523], [8.603, 2.064, 11.204], [6.655, 8.928, 10.732], [9.984, 4.73, 11.446], [1.323, 4.971, 6.055], [8.034, 4.657, 5.777], [4.728, 7.453, 6.201], [4.507, 6.543, 8.654], [7.152, 0.854, 8.902], [3.943, 8.838, 6.497], [1.569, 8.645, 12.637], [4.949, 4.838, 6.503], [10.308, 4.841, 9.869], [9.481, 3.463, 7.601], [6.614, 1.457, 5.705], [8.233, 0.871, 7.683], [0.058, 4.29, 5.315], [7.351, 10.01, 9.77], [2.041, 1.869, 11.937], [3.976, 7.906, 9.367], [1.112, 4.947, 7.683], [1.286, 8.006, 6.035], [10.063, 1.33, 10.738], [3.792, 1.662, 9.969], [4.82, 10.1, 6.07], [6.773, 6.34, 7.468], [8.32, 1.386, 12.594], [10.13, 7.931, 9.987], [9.26, 3.594, 5.984], [5.319, 1.043, 6.56], [2.851, 2.849, 9.363], [4.192, 8.324, 12.865], [3.036, 0.849, 11.132], [9.29, 6.03, 7.666], [9.034, 8.709, 5.957], [0.013, 8.662, 5.307], [8.076, 6.075, 6.584], [2.578, 8.879, 5.647], [1.52, 6.485, 5.558], [8.101, 0.973, 6.06], [6.401, 9.552, 12.227], [2.789, 7.69, 12.284], [9.161, 7.651, 11.272], [9.52, 6.203, 11.964], [3.565, 8.89, 8.076], [4.25, 2.17, 6.164], [4.11, 0.222, 12.041], [7.612, 7.636, 10.785], [6.251, 5.632, 21.751], [1.256, 4.079, 18.377], [3.539, 5.869, 21.851], [2.637, 9.346, 17.832], [6.634, 7.423, 17.845], [2.103, 3.388, 15.67], [1.563, 5.885, 15.968], [3.655, 1.966, 21.89], [7.563, 0.518, 21.893], [6.19, 10.587, 18.184], [6.29, 4.228, 18.347], [7.726, 9.083, 17.966], [9.452, 10.495, 14.502], [6.32, 7.56, 21.064], [0.757, 3.825, 20.281], [4.617, 7.582, 22.284], [9.837, 3.75, 21.87], [9.25, 7.689, 18.006], [6.955, 9.316, 15.851], [0.348, 4.06, 16.654], [9.508, 7.683, 15.07], [8.219, 8.866, 14.248], [7.577, 1.705, 19.591], [9.247, 8.845, 12.344], [8.913, 9.34, 21.686], [7.202, 3.969, 14.535], [8.489, 5.682, 14.786], [9.651, 5.729, 16.546], [8.62, 1.891, 17.912], [7.379, 8.318, 22.457], [7.666, 6.442, 19.92], [8.529, 5.369, 21.444], [5.046, 2.216, 20.457], [3.091, 1.798, 14.934], [2.069, 2.376, 20.808], [4.249, 5.656, 20.036], [1.511, 7.598, 18.546], [1.685, 5.282, 21.288], [2.334, 0.258, 22.05], [7.838, 9.273, 19.975], [5.741, 4.138, 20.302], [7.287, 2.0, 16.362], [2.778, 9.826, 19.769], [-0.409, 2.203, 16.326], [9.612, 7.029, 21.93], [3.528, 9.196, 21.52], [0.405, 7.342, 16.839], [5.333, 10.724, 16.393], [3.986, 3.917, 22.365], [4.847, 0.277, 22.01], [7.374, 3.556, 21.349], [7.126, 7.138, 14.122], [1.529, 0.746, 14.334], [8.179, 5.824, 18.114], [4.63, 5.331, 15.645], [8.74, 2.061, 21.227], [8.941, 3.871, 17.791], [-0.439, 0.612, 21.838], [7.181, 5.65, 16.306], [6.156, 3.809, 16.277], [6.183, 0.376, 20.384], [2.906, 5.137, 14.764], [9.074, 10.47, 17.402], [2.232, 7.61, 21.746], [1.042, 0.48, 20.317], [4.899, 2.306, 15.7], [0.649, 7.087, 20.539], [5.154, 9.03, 20.117], [-0.375, 2.048, 19.669], [9.896, 5.457, 19.839], [0.191, 9.056, 20.653], [1.152, 10.728, 18.232], [8.622, 2.341, 14.549], [3.236, 0.619, 16.57], [4.395, 8.886, 16.796], [5.25, 8.594, 10.077], [9.806, 4.148, 14.524], [4.966, 10.415, 14.335], [1.438, 8.88, 16.202], [0.378, 10.347, 12.807], [5.718, 7.313, 15.972], [0.384, 0.24, 16.2]]}, "notes_on_the_results": {"known_limit": "Where our DFT code holds a lanthanide's 4f shell in the core, it uses pslibrary's PAW files with an added f projector. That projector was set by agreement with VASP, so a repeat in VASP isn't wholly independent. "}, "run_times": ["melt and quench of 2 cells with the learned potential PET-MAD, 64 runs (154 atoms): 1,906 to 5,126 s each on 4 vCPUs (AMD EPYC, Intel Xeon).", "r²SCAN relaxation in our DFT code, 128 runs (154 atoms): 114 to 823 s each on 16 vCPUs (AMD EPYC, Intel Xeon).", "HSE06 single point in our DFT code, 4 runs (154 atoms): 477 to 564 s each on 16 vCPUs (AMD EPYC)."]}